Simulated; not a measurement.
{"formula": "Cs2SrP2O7", "space_group": "C2/c", "property": "refractive index and optical absorption", "method": {"name": "r²SCAN by independent particles, moved to HSE06's gap, without excitons, local fields, phonons or spin–orbit coupling", "program": "dft", "known_error": "In our tests on 54 crystals with direct gaps over 1.2 eV, it missed the refractive index measured below the gap by 3% on average, while Abbe numbers were about a quarter too high, and absorption near the edge was often only half the measured."}, "notes": ["The onsets share the error of HSE06's gap. In our tests on 19 crystals other than halides to which it gave over 6 eV, HSE06 missed the measured gap, mostly an edge of absorption, by 0.65 eV on average, and was usually too narrow.", "The remaining notes are on the crystal's structure and ground state.", "The gap in r²SCAN is typically 20 to 30% too narrow, by our tests."], "values": {"refractive_index_at_long_wavelengths": 1.62, "electronic_permittivity": 2.64, "refractive_index_at_589_nm": 1.64, "refractive_index_at_589_nm_by_polarisation": {"perpendicular to the ab plane": 1.62, "along a": 1.64, "along b": 1.65}, "birefringence_at_long_wavelengths": 0.03, "birefringence_at_589_nm": 0.032, "abbe_number": 72, "onset_of_direct_absorption_at_1_per_μm_eV": 7.62, "onset_above_band_gap_eV": 0.88, "onset_of_direct_absorption_at_10_per_μm_eV": 8.21, "direct_absorption_at_589_nm_per_μm": 0, "efficiency_of_an_ideal_solar_cell_0.5_μm_thick_by_direct_absorption_percent": 0.0}, "structure": {"cell": {"a": 10.58, "b": 6.079, "c": 13.522, "beta": 106.37}, "sites": [["Cs", "8f", 0.144, 0.2737, 0.6666], ["Sr", "4c", 0.25, 0.25, 0], ["P", "8f", 0.0351, 0.232, 0.3676], ["O", "4e", 0, 0.3278, 0.25], ["O", "8f", 0.0975, 0.2096, 0.1099], ["O", "8f", 0.1059, 0.0132, 0.3699], ["O", "8f", 0.1208, 0.4145, 0.4281]], "relaxed_in": "r²SCAN", "starting_structure": "a measured one from the Crystallography Open Database"}, "ground_state": {"method": "r²SCAN", "program": "dft", "energy_above_hull_meV_per_atom": 0, "magnetic_order": "none"}, "notes_on_the_results": {"notes": ["Every transition is moved up by 1.02 eV, which makes the least direct gap 6.74 eV, as in HSE06. That is also its band gap.", "The transition across r²SCAN's least direct gap, at Γ, is forbidden or nearly so: its Kane energy 2|p|²/m is under 0.01 eV. The first transition at that point whose mean Kane energy is 1 eV or more lies 1.29 eV higher.", "Direct absorption that is under 1 per μm, but can still matter in a thick piece, begins at the least direct gap of 6.74 eV.", "Some polarisation reaches 1 per μm at 7.21 eV, and at 8.02 eV all of them do, a spread of 0.81 eV. The first polarisation lies along a and the last nearly perpendicular to the ab plane, 82° apart.", "Up to 14 eV, the mean ε₂, smoothed, has peaks of 2.5 at 9.7 eV and 2.5 at 11.5 eV."]}, "run_times": {"this_property": ["HSE06 single point with band energies (24 atoms, 15 k-points, bands at 5 k-points): 19 s on 16 vCPUs (AMD EPYC).", "r²SCAN single point with independent-particle optics (24 atoms, 50 k-points, 100 empty bands): 14 min on 4 vCPUs (AMD EPYC).", "r²SCAN single point with independent-particle optics (24 atoms, 50 k-points, 1 k-point for the optics, 66 empty bands): 11 s on 16 vCPUs (AMD EPYC).", "Together these used 65 vCPU-minutes."]}}